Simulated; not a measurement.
{"material": "amorphous SiO₂/largely crystalline HfO₂ with an oxide layer of 50% Nb and 50% Zr, at 10.9×10¹⁴ cations/cm²", "family": "thinner and thicker dipole layers between amorphous silica and largely crystalline hafnia", "design": {"dopant": "Zr", "codopant": "Nb", "share": 50, "cations": 12}, "added_cations_1e14_per_cm2": {"Nb": 5.44, "Zr": 5.44}, "method": "Learned potentials made this structure. NEP89 quenched the two films, and PET-MAD relaxed them, and then, with every mass set to 25 u, melted the middle of the stack at 5000 K, held it at 3200 K for 4.5 ps, cooled it to 1400 K in 9 ps and then to 100 K, and relaxed it. r²SCAN at 500 eV (PAW, Γ point, dipole correction) then relaxed it for up to 12 steps, towards 0.12 eV/Å. Atoms tagged 0 stayed where the potentials put them, and those tagged 2 moved as one body. The undoped stacks' and crystalline oxides' values were calculated beforehand in the DFT code, with the same PAW files. A threshold shift is the vacuum step of a blank, which is the same stack with a layer of HfO₂, less this stack's. The blank's layer has as many cations as this one. What HSE06 adds to the blank is taken from a blank with eight. No cell was tested for whether bonds still join the silica to the hafnia.", "check_against_measurements": "At this dose the method failed its check. With La, Al and Y, mean shifts from the blank were 0.37 V off, where predicting no shift gives 0.29, though the three came out in the measured order. From the stack with no layer, which wasn't the check's zero, they were 0.20 V off. The measured values were interpolated or scaled from other doses, and the other elements and quantities are unchecked at this one. No measured shift was compared for Nb. No measured shift was compared for Zr.", "limits": "There is no silicon channel, gate metal or fixed charge, and the layer was put at the interface by hand. The potentials have no explicit long-range electrostatics. PET-MAD's energies favour large dipoles more than r²SCAN's do, so it probably exaggerates differences between layers. The slab's free faces can set its gap. The melt's height is fixed by an assumed volume for each oxide, which the added thickness mostly repeats.", "note": "This is one small glass. Its step scatters from glass to glass by 0.6 to 1.2 V, depending on the layer, so only the mean of many is a prediction. A state's shares are as the DFT code divides it among the atoms, and another division would give other shares.", "zero_of_the_shifts": "The blank only adds HfO₂ to HfO₂, which should shift nothing, yet its vacuum step lies 0.41 ± 0.05 V from that of the stack with no layer, for an unknown cause. So the zero of these shifts is unsure by about that much, and those from the blank were mostly more negative than the measured ones. This layer's mean shift is negative from the blank and positive from the stack with no layer, so the calculation doesn't show which way it moves a threshold.", "threshold_shift_of_all_cells_V": {"mean": -0.252, "standard_error": 0.07, "cells": 127, "mean_from_the_stack_with_no_layer": 0.148}, "r2SCAN": {"vacuum_step_hafnia_less_silica_eV": -1.587, "slab_gap_eV": 3.136, "highest_filled_state_shares": {"O": 0.96, "Si": 0.0, "Hf": 0.01, "Zr": 0.02, "Nb": 0.01}, "lowest_empty_state_shares": {"O": 0.33, "Si": 0.0, "Hf": 0.05, "Zr": 0.02, "Nb": 0.59}, "threshold_shift_V": -0.14, "largest_force_left_eV_per_angstrom": 0.241, "dopants": {"Nb": {"effective_coordination_number": 4.57, "oxygen_bond_angstrom": 1.907, "share_of_its_oxygens_on_Si": 0.23, "share_of_its_oxygens_on_Hf": 0.38}, "Zr": {"effective_coordination_number": 5.71, "oxygen_bond_angstrom": 2.111, "share_of_its_oxygens_on_Si": 0.15, "share_of_its_oxygens_on_Hf": 0.44}}, "Si_O_Si_bridges": 41, "oxygens_on_one_Si": 13, "O_O_bonds": 0}, "structure_from_the_learned_potentials": {"cell_angstrom": [10.5, 10.5, 31.0], "elements": "O O O Si O Si Si Si Si O O O Si O O Si O O Si O Si O O Si O Si O Si O Si O O O O O Si O O Si O Si O O O O O O Si O O O O O O O Si O Si Si Si Si O Si O O O O O Si O O O O Hf O Hf Hf O O O O O O O O O Hf Hf O O O Hf O Hf O O O O Hf O Hf O O O Hf O Hf Hf O O O O Hf Hf Hf O Hf Hf O Hf O O O Hf Hf Hf O O O Hf O Hf O O O O O O O O Hf O O O O O O O O O O O Zr Zr Nb O O Nb O Nb Nb O Zr O O O Zr O O O O O Nb O Zr O O O Zr O Nb O O", "tags": "101001111001011111000011000010001111110101010010000100011110101101010100221221221222211121211122222122112111212212211112111122121221112121111222111111111111111111111111111111111111111", "positions_angstrom": [[8.775, 6.101, 12.275], [8.64, 5.703, 7.705], [2.229, 9.788, 9.305], [5.654, 4.928, 6.895], [6.681, 10.021, 9.005], [6.195, 1.085, 9.305], [2.669, 4.426, 12.02], [2.109, 7.327, 12.425], [1.451, 4.724, 9.352], [6.353, 4.644, 8.342], [8.553, 8.902, 7.587], [4.496, 8.769, 16.084], [1.719, 0.686, 8.686], [8.659, 3.617, 12.771], [0.514, 7.335, 12.521], [8.618, 0.922, 10.796], [5.273, 0.499, 10.507], [9.879, 1.758, 11.312], [2.967, 1.622, 6.117], [2.766, 3.223, 5.806], [8.082, 9.222, 9.084], [2.188, 3.916, 8.175], [7.304, 8.209, 10.124], [0.675, 2.592, 10.904], [8.873, 7.211, 5.558], [7.969, 4.474, 8.552], [9.904, 9.843, 5.546], [2.728, 4.519, 6.76], [1.49, 3.263, 12.159], [0.227, 0.651, 6.087], [0.451, 7.987, 6.927], [4.494, 1.259, 5.624], [6.436, 4.738, 12.057], [9.144, 10.208, 9.813], [8.229, 4.571, 10.145], [3.018, 8.394, 9.506], [1.573, 1.633, 9.975], [9.234, 7.754, 14.321], [8.563, 2.838, 6.164], [2.75, 8.337, 13.541], [8.208, 5.837, 6.134], [7.526, 1.803, 9.906], [2.876, 1.287, 7.711], [3.192, 9.989, 20.858], [8.455, 3.114, 7.778], [5.592, 3.574, 6.03], [2.51, 7.731, 10.905], [9.53, 8.482, 6.373], [0.432, 0.506, 7.703], [6.58, 5.996, 6.087], [1.726, 0.815, 5.425], [2.594, 4.923, 10.474], [4.114, 5.325, 7.021], [0.811, 6.047, 8.714], [7.326, 1.817, 5.749], [9.856, 6.591, 13.392], [2.716, 6.546, 16.032], [5.862, 9.162, 10.453], [10.221, 7.058, 18.317], [1.43, 6.865, 7.462], [5.542, 3.781, 13.032], [1.761, 5.754, 6.311], [8.03, 4.769, 11.762], [0.253, 3.846, 9.965], [8.563, 4.352, 5.478], [0.001, 5.31, 14.261], [5.712, 1.647, 7.862], [4.624, 8.495, 9.648], [5.797, 2.002, 6.292], [7.827, 0.313, 12.026], [2.737, 7.598, 8.092], [9.898, 2.016, 5.783], [7.982, 3.016, 23.762], [9.456, 10.015, 25.146], [9.032, 2.807, 19.876], [9.458, 3.015, 25.146], [1.619, 8.265, 24.043], [6.552, 8.317, 21.918], [0.252, 4.763, 25.514], [2.732, 6.515, 23.759], [6.574, 4.729, 21.934], [5.453, 6.517, 23.565], [8.311, 1.266, 25.575], [3.06, 4.765, 25.573], [7.98, 6.518, 23.763], [6.544, 3.079, 19.989], [5.097, 3.178, 21.353], [7.8, 8.345, 20.101], [0.251, 8.266, 25.517], [9.263, 4.768, 21.576], [5.452, 10.015, 23.566], [5.117, 10.055, 21.468], [9.622, 1.44, 14.551], [0.113, 6.458, 21.49], [0.205, 3.014, 23.558], [5.5, 1.265, 25.522], [2.734, 3.015, 23.758], [8.311, 8.267, 25.575], [4.206, 3.014, 25.149], [6.567, 1.071, 21.75], [6.869, 1.266, 24.05], [3.059, 1.266, 25.572], [6.977, 0.225, 14.587], [1.91, 10.104, 15.891], [6.871, 4.766, 24.049], [7.885, 5.872, 15.646], [5.42, 6.466, 21.49], [10.372, 10.075, 21.422], [0.203, 10.014, 23.56], [3.613, 3.128, 19.594], [0.203, 6.516, 23.56], [8.312, 4.768, 25.574], [7.683, 1.231, 20.032], [6.867, 8.267, 24.052], [1.621, 4.764, 24.043], [1.125, 10.226, 19.717], [2.376, 4.697, 19.905], [1.281, 5.118, 16.029], [7.805, 2.842, 15.675], [4.203, 10.015, 25.15], [1.28, 8.422, 21.857], [4.429, 0.951, 16.351], [1.328, 4.675, 21.863], [7.88, 4.646, 20.044], [1.62, 1.266, 24.043], [9.456, 6.516, 25.146], [9.953, 6.025, 19.56], [5.5, 4.764, 25.519], [1.291, 1.273, 21.874], [4.204, 6.514, 25.149], [5.455, 3.014, 23.565], [2.592, 1.327, 20.096], [4.106, 7.878, 21.031], [3.72, 8.648, 18.479], [3.058, 8.265, 25.571], [1.231, 4.7, 18.066], [0.251, 1.266, 25.514], [4.084, 1.494, 21.625], [9.22, 1.231, 21.745], [6.846, 6.468, 19.986], [10.343, 2.94, 21.54], [2.731, 10.016, 23.759], [7.98, 10.016, 23.762], [5.499, 8.265, 25.524], [8.324, 4.374, 18.057], [2.551, 5.806, 12.866], [0.923, 8.161, 18.507], [8.732, 7.774, 18.316], [4.038, 3.747, 12.44], [1.832, 6.635, 20.375], [5.635, 4.254, 14.565], [1.034, 2.99, 19.903], [8.23, 0.514, 16.272], [8.432, 7.705, 16.114], [3.749, 2.438, 17.305], [8.895, 10.082, 19.9], [5.644, 6.31, 16.93], [9.263, 3.167, 14.55], [4.059, 4.948, 21.291], [6.14, 0.367, 12.993], [2.465, 8.422, 20.026], [2.021, 1.476, 18.002], [6.612, 4.518, 16.291], [10.327, 6.546, 16.786], [7.1, 0.96, 17.97], [9.308, 8.103, 21.417], [10.142, 3.314, 18.125], [7.087, 9.223, 16.673], [4.236, 0.231, 13.723], [5.28, 3.448, 17.452], [4.346, 0.861, 18.92], [2.764, 3.584, 16.195], [3.356, 9.58, 14.845], [10.427, 3.567, 16.096], [0.727, 10.349, 17.553], [9.671, 9.582, 16.456], [3.582, 5.881, 18.675], [6.269, 9.713, 19.763], [5.376, 10.17, 17.696], [6.029, 2.24, 12.86], [4.009, 6.99, 17.287], [5.773, 9.134, 12.075], [9.822, 1.358, 17.583]]}, "structure_after_r2SCAN": {"cell_angstrom": [10.5, 10.5, 31.0], "elements": "O O O Si O Si Si Si Si O O O Si O O Si O O Si O Si O O Si O Si O Si O Si O O O O O Si O O Si O Si O O O O O O Si O O O O O O O Si O Si Si Si Si O Si O O O O O Si O O O O Hf O Hf Hf O O O O O O O O O Hf Hf O O O Hf O Hf O O O O Hf O Hf O O O Hf O Hf Hf O O O O Hf Hf Hf O Hf Hf O Hf O O O Hf Hf Hf O O O Hf O Hf O O O O O O O O Hf O O O O O O O O O O O Zr Zr Nb O O Nb O Nb Nb O Zr O O O Zr O O O O O Nb O Zr O O O Zr O Nb O O", "tags": "101001111001011111000011000010001111110101010010000100011110101101010100221221221222211121211122222122112111212212211112111122121221112121111222111111111111111111111111111111111111111", "positions_angstrom": [[8.519, 6.209, 12.111], [8.64, 5.703, 7.705], [2.229, 9.794, 9.302], [5.654, 4.928, 6.895], [6.681, 10.021, 9.005], [6.17, 1.114, 9.315], [2.486, 4.462, 12.001], [1.901, 7.369, 12.311], [1.386, 4.692, 9.317], [6.353, 4.644, 8.342], [8.553, 8.902, 7.587], [4.09, 8.778, 15.833], [1.719, 0.686, 8.686], [8.456, 3.658, 12.646], [0.298, 7.477, 12.234], [8.562, 0.903, 10.812], [5.198, 0.662, 10.489], [9.82, 1.735, 11.348], [2.967, 1.622, 6.117], [2.766, 3.223, 5.806], [8.082, 9.222, 9.084], [2.188, 3.916, 8.175], [7.309, 8.086, 9.982], [0.588, 2.576, 10.873], [8.873, 7.211, 5.558], [7.969, 4.474, 8.552], [9.904, 9.843, 5.546], [2.728, 4.519, 6.76], [1.322, 3.297, 12.144], [0.227, 0.651, 6.087], [0.451, 7.987, 6.927], [4.494, 1.259, 5.624], [6.242, 4.78, 11.905], [9.123, 10.166, 9.869], [8.198, 4.559, 10.123], [3.004, 8.399, 9.475], [1.524, 1.614, 9.985], [8.925, 7.886, 14.094], [8.563, 2.838, 6.164], [2.454, 8.388, 13.454], [8.208, 5.837, 6.134], [7.548, 1.789, 9.858], [2.876, 1.287, 7.711], [2.669, 10.009, 20.442], [8.455, 3.114, 7.778], [5.592, 3.574, 6.03], [2.514, 7.727, 10.861], [9.53, 8.482, 6.373], [0.432, 0.506, 7.703], [6.58, 5.996, 6.087], [1.726, 0.815, 5.425], [2.473, 4.938, 10.464], [4.114, 5.325, 7.021], [0.811, 6.047, 8.714], [7.326, 1.817, 5.749], [9.623, 6.789, 13.143], [2.392, 6.469, 15.789], [5.902, 8.969, 10.305], [9.84, 6.945, 17.998], [1.43, 6.865, 7.462], [5.363, 3.806, 12.877], [1.761, 5.754, 6.311], [7.842, 4.827, 11.675], [0.178, 3.79, 9.876], [8.563, 4.352, 5.478], [-0.159, 5.586, 13.976], [5.712, 1.647, 7.862], [4.616, 8.479, 9.501], [5.797, 2.002, 6.292], [7.687, 0.32, 11.993], [2.737, 7.598, 8.092], [9.898, 2.016, 5.783], [7.428, 3.0, 23.394], [8.902, 9.999, 24.779], [8.525, 2.846, 19.523], [8.904, 2.999, 24.779], [1.064, 8.248, 23.676], [6.074, 8.301, 21.548], [-0.302, 4.747, 25.147], [2.178, 6.498, 23.391], [6.06, 4.725, 21.571], [4.899, 6.5, 23.197], [7.757, 1.25, 25.208], [2.505, 4.749, 25.205], [7.426, 6.502, 23.395], [6.015, 3.067, 19.657], [4.55, 3.169, 21.024], [7.265, 8.336, 19.699], [-0.303, 8.249, 25.15], [8.724, 4.783, 21.243], [4.898, 9.999, 23.198], [4.57, 10.024, 21.131], [9.159, 1.225, 14.414], [-0.409, 6.426, 21.132], [-0.349, 2.998, 23.191], [4.946, 1.248, 25.154], [2.18, 2.999, 23.391], [7.757, 8.251, 25.208], [3.652, 2.998, 24.781], [6.059, 1.045, 21.418], [6.315, 1.25, 23.683], [2.504, 1.25, 25.204], [6.516, 0.15, 14.406], [1.502, 10.209, 15.548], [6.316, 4.75, 23.681], [7.468, 5.858, 15.348], [4.892, 6.461, 21.123], [9.863, 10.076, 21.018], [-0.352, 9.998, 23.192], [3.115, 3.154, 19.455], [-0.351, 6.499, 23.192], [7.758, 4.752, 25.207], [7.186, 1.254, 19.73], [6.313, 8.25, 23.684], [1.067, 4.747, 23.676], [0.594, 10.263, 19.29], [1.889, 4.722, 19.568], [0.924, 5.115, 15.592], [7.331, 2.723, 15.505], [3.648, 9.998, 24.782], [0.746, 8.48, 21.479], [3.972, 0.889, 15.861], [0.786, 4.619, 21.519], [7.333, 4.621, 19.741], [1.066, 1.249, 23.675], [8.902, 6.499, 24.779], [9.69, 5.786, 19.154], [4.946, 4.748, 25.152], [0.76, 1.259, 21.492], [3.649, 6.498, 24.782], [4.901, 2.998, 23.197], [2.105, 1.362, 19.716], [3.61, 7.935, 20.782], [3.271, 8.65, 18.185], [2.504, 8.249, 25.203], [0.957, 4.592, 17.636], [-0.303, 1.25, 25.147], [3.586, 1.439, 21.28], [8.701, 1.233, 21.361], [6.328, 6.448, 19.62], [9.837, 2.948, 21.173], [2.176, 9.999, 23.392], [7.426, 10.0, 23.395], [4.945, 8.249, 25.156], [7.788, 4.387, 17.727], [2.313, 5.855, 12.816], [0.525, 8.048, 18.25], [8.344, 7.62, 18.057], [3.852, 3.759, 12.349], [1.404, 6.618, 20.212], [5.383, 4.293, 14.396], [0.528, 2.997, 19.536], [7.743, 0.453, 16.056], [8.034, 7.656, 15.837], [3.174, 2.393, 16.699], [8.349, 10.069, 19.54], [5.296, 6.329, 16.781], [8.778, 2.948, 14.386], [3.543, 4.975, 21.034], [5.852, 0.382, 12.718], [1.981, 8.391, 19.695], [1.514, 1.65, 17.587], [6.233, 4.536, 16.173], [9.936, 6.488, 16.462], [6.572, 0.984, 17.692], [8.805, 8.025, 20.949], [9.727, 3.37, 17.809], [6.676, 9.157, 16.535], [3.932, 0.23, 13.291], [4.587, 3.494, 17.069], [3.756, 0.907, 18.445], [2.25, 3.46, 15.491], [3.052, 9.756, 14.607], [9.951, 3.614, 15.744], [0.271, 10.429, 17.176], [9.234, 9.554, 16.277], [3.158, 5.981, 18.481], [5.694, 9.703, 19.413], [4.901, 10.176, 17.412], [5.896, 2.284, 12.734], [3.632, 7.007, 17.026], [5.702, 9.069, 11.886], [9.359, 1.419, 17.284]]}, "run_times": ["melt and quench of 2 cells with the learned potential PET-MAD, 64 runs (183 atoms): 2,606 to 5,944 s each on 4 vCPUs (AMD EPYC, Intel Xeon).", "r²SCAN relaxation, 127 runs (183 atoms): 111 to 763 s each on 16 vCPUs (AMD EPYC, Intel Xeon).", "HSE06 single point, 4 runs (183 atoms): 611 to 882 s each on 16 vCPUs (AMD EPYC, Intel Xeon)."]}